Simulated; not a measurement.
{"formula": "FeScF6", "space_group": "R-3", "property": "quasiparticle band gap", "method": {"name": "G₀W₀ from r²SCAN, without phonons or spin–orbit coupling, but for the values that name the coupling", "program": "VASP 6.6.1", "known_error": "In our tests on 16 magnetic insulators of 3d metals, G₀W₀ from r²SCAN missed the measured gap, mostly an optical one, by 0.35 eV on average and by 1.1 at worst, and was usually too narrow."}, "notes": ["The d orbitals of Fe are filled as in the ground state, but neither r²SCAN nor G₀W₀ has a U.", "Whether the gap is direct is judged in the zone of the magnetic cell, which is twice as large as the crystal's primitive cell and folds its bands.", "Excitations within a partly filled d shell can absorb light far below this gap.", "VASP gives the quasiparticle levels, in the ground state's magnetic order, and our own scripts extrapolate them in k-points and basis and interpolate them between k-points.", "The remaining notes are on the crystal's structure and ground state.", "r²SCAN+U can choose the wrong magnetic order, or give one to a crystal that really has none."], "caution": "Some of these results are doubtful; see the notes after them.", "structure": {"cell": {"a": 5.321, "c": 13.724}, "sites": [["Fe", "3a", 0, 0, 0], ["Sc", "3b", 0, 0, 0.5], ["F", "18f", 0.0076, 0.4121, 0.7483]], "relaxed_in": "r²SCAN+U (U = 2.5 eV on Fe)", "starting_structure": "a calculated one, made by putting other elements into a structure from the Materials Project or the Crystallography Open Database and relaxing it with the learned potential PET-OMat"}, "values": {"band_gap_eV": 6.59, "gap_type": "indirect, but nearly direct", "least_direct_gap_eV": 6.61, "numerical_error_eV": 0.17, "band_gap_with_spin_orbit_eV": 6.56, "band_gap_in_r²SCAN_eV": 3.1, "quasiparticle_weight_at_valence_top": 0.76, "quasiparticle_weight_at_conduction_bottom": 0.69}, "ground_state": {"method": "r²SCAN+U", "program": "our DFT code", "energy_above_hull_meV_per_atom": 8, "band_gap_eV": 4.24, "magnetic_order": "antiferromagnetic"}, "notes_on_the_results": {"notes": ["Other k-points, in another valley or along a flat band, lie so near an edge in energy that whether the gap is direct is too close to tell.", "By their charge within the atoms' spheres, the states at the top are 47% F p and 45% Fe d, and those at the bottom 85% Fe d. In these runs r²SCAN's own gap is 3.10 eV. The electrons' permittivity ε∞, in the RPA on r²SCAN's orbitals, is 2.4 on the finest mesh. The quasiparticles' weights Z are 0.76 at the top and 0.69 at the bottom.", "Convergence: meshes of 4 and 8 k-points, with the screening and the empty bands cut off at 100 eV, put the two edge states 7.32 eV apart. Extrapolating the mesh changes that by −0.01 eV, and extrapolating the basis by −0.73 eV. These steps are numerical, and only their sum is G₀W₀'s gap. The basis's effect was found on a coarse mesh, in the chemical cell with parallel spins, with cutoffs of up to 400 eV, and carried to these states by a fit on their orbitals. The gap's numerical error is about ±0.17 eV, mostly from the basis.", "With spin–orbit coupling and the spins along c, the gap is 6.56 eV. The shifts are those of like states in self-consistent r²SCAN+U, at the edges' k-points and others near them in energy. That run has a U of 4 eV, starts from the collinear filling of the d orbitals, and tries no other."]}, "run_times": {"this_property": ["VASP, G₀W₀@r²SCAN quasiparticle energies with ground states in r²SCAN+U and r²SCAN, 4 runs (spin-polarised): from 2.2 min (8 atoms, 4 k-points, 288 bands, 100 eV screening cutoff) to 12 min (16 atoms, 2×2×2 k-mesh, 576 bands, 100 eV screening cutoff) on 16 vCPUs (AMD EPYC), summing to 28 min.", "VASP, G₀W₀@r²SCAN quasiparticle energies with ground states in r²SCAN+U and r²SCAN (8 atoms, 4 k-points, 2,080 bands, 400 eV screening cutoff, spin-polarised): 19 min on 32 vCPUs (AMD EPYC).", "VASP, r²SCAN+U band energies with and without spin–orbit coupling, including ground states in r²SCAN+U and r²SCAN (16 atoms, 4 k-points, spin-polarised): 14 min on 16 vCPUs (AMD EPYC).", "Together these used 21 vCPU-hours."]}}